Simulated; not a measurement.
{"formula": "Y2O2(SO4)", "space_group": "C2/c", "property": "lattice thermal conductivity", "of": {"temperature_K": 600}, "method": {"name": "the phonons' Boltzmann equation with three-phonon, four-phonon and isotope scattering, and wave-like tunnelling between branches, on forces from r²SCAN", "program": "The DFT code, phono3py 4.13 and FourPhonon 1.3, with our own scripts for the force constants", "known_error": "In our test of r²SCAN near 300 K on 44 crystals that are bonded in three dimensions, it lay typically 13% above single crystals' measured values and 50% above polycrystals', and one in ten was off by a factor of 2."}, "notes": ["The crystal is taken as perfectly ordered, and any mixing of its elements on one kind of site, as in a solid solution, would usually lower the conductivity, and greatly if their masses differ widely.", "The conductivity is a mean over directions, for the perfect lattice as it is at 0 K, whether or not that survives to this temperature.", "The force constants were fitted to the forces in 78 randomly displaced supercells, with Born charges found by perturbation theory with r²SCAN.", "The strongest bonds set the cubic forces' share, which says little of a loosely held atom.", "The carriers' medians are weighted by the heat that each mode carries, and that of the free path needn't be the product of the other two. These medians follow whichever modes still carry the heat, so more scattering can raise them.", "Branches are counted from the lowest at each wavevector.", "The phonons' mesh has 462 wavevectors, and a listed mode's share of the heat is that of all its equivalent wavevectors together. The modes nearest Γ also stand for the longer waves that the mesh misses, so their shares, and those of the lowest frequencies, depend on the mesh. The four-phonon rates are sampled at random, so the lifetime and share of a mode that is scattered mostly that way can be far off.", "Tunnelling between branches is in the conductivity, and is left out of the shares of the heat and of the medians.", "An element's sites are numbered in the order in which the structure lists them.", "Wavevectors q are in the reciprocal axes of the conventional cell.", "The remaining notes are on the crystal's structure and ground state.", "The gap in r²SCAN is typically 20 to 30% too narrow, by our tests."], "values": {"conductivity_W_per_m_K": 2.4, "conductivity_by_axis_W_per_m_K": {"a": 1.7, "b": 3.0, "c": 2.7}, "principal_conductivities_W_per_m_K": [1.6, 2.7, 3.0], "isotopically_pure_conductivity_W_per_m_K": 2.4, "conductivity_in_100_nm_grains_W_per_m_K": 2.2, "conductivity_by_axis_within_one_100_nm_grain_W_per_m_K": {"a": 1.6, "b": 2.7, "c": 2.5}, "frequency_below_which_heat_is_carried_in_100_nm_grains_cm-1": {"50%": 101, "90%": 491}, "percent_of_heat_by_the_lowest_three_branches_in_100_nm_grains": 52, "lattice_thermal_diffusivity_mm2_per_s": 0.78, "isochoric_heat_capacity_MJ_per_m3_K": 3.11, "heat_carriers": {"median_free_path_nm": 4.3, "median_speed_km_per_s": 2.7, "median_lifetime_ps": 1.6, "percent_of_heat_capacity_that_carries_half_the_heat": 1.9}, "frequency_below_which_heat_is_carried_cm-1": {"50%": 93, "90%": 469}, "percent_of_heat_by_frequency_cm-1": {"0 to 100": 53, "100 to 200": 23, "200 to 300": 6, "300 to 400": 2, "400 to 500": 6, "500 to 600": 3, "600 to 700": 3, "over 700": 3}, "percent_of_heat_by_branch": {"1": 17, "2": 21, "3": 19, "4": 5, "5": 3, "6": 2, "7 to 54": 33}, "modes_that_carry_the_most_heat": [{"branch": 3, "at": "q = (0, 1/11, 0)", "equivalent_wavevectors": 2, "frequency_cm-1": 49, "speed_km_per_s": 6.5, "lifetime_ps": 9.1, "percent_of_heat": 3.2}, {"branch": 2, "at": "q = (0, 1/11, 1/7)", "equivalent_wavevectors": 4, "frequency_cm-1": 35, "speed_km_per_s": 3.7, "lifetime_ps": 13, "percent_of_heat": 2.4}, {"branch": 3, "at": "q = (0, 0, 1/7)", "equivalent_wavevectors": 2, "frequency_cm-1": 41, "speed_km_per_s": 6.5, "lifetime_ps": 7.3, "percent_of_heat": 2.0}, {"branch": 3, "at": "q = (0, 1/11, 1/7)", "equivalent_wavevectors": 4, "frequency_cm-1": 65, "speed_km_per_s": 6.4, "lifetime_ps": 3.4, "percent_of_heat": 1.9}, {"branch": 3, "at": "q = (1/3, 0, 0)", "equivalent_wavevectors": 2, "frequency_cm-1": 52, "speed_km_per_s": 5.9, "lifetime_ps": 5.8, "percent_of_heat": 1.9}, {"branch": 2, "at": "q = (0, 1/11, 0)", "equivalent_wavevectors": 2, "frequency_cm-1": 30, "speed_km_per_s": 4.1, "lifetime_ps": 13, "percent_of_heat": 1.8}, {"branch": 2, "at": "q = (0, 0, 1/7)", "equivalent_wavevectors": 2, "frequency_cm-1": 25, "speed_km_per_s": 4.0, "lifetime_ps": 14, "percent_of_heat": 1.4}, {"branch": 1, "at": "q = (1/3, 1/11, 0)", "equivalent_wavevectors": 4, "frequency_cm-1": 34, "speed_km_per_s": 3.0, "lifetime_ps": 9.9, "percent_of_heat": 1.3}], "heat_capacity_weighted_anharmonic_linewidth_percent_of_frequency": 3.8, "cubic_forces_at_classical_thermal_displacements_percent_of_harmonic": 18, "four_phonon_percent_of_heat_carrying_phonons_scattering": 18, "tunnelling_percent_of_conductivity": 22}, "structure": {"cell": {"a": 13.374, "b": 4.154, "c": 8.022, "beta": 108.01}, "sites": [["Y", "8f", 0.1718, 0.0092, 0.0847], ["S", "4e", 0, 0.4443, 0.25], ["O", "8f", 0.0002, 0.2322, 0.3996], ["O", "8f", 0.095, 0.3557, 0.7986], ["O", "8f", 0.2453, 0.4807, 0.623]], "relaxed_in": "r²SCAN", "starting_structure": "a calculated one from the Open Quantum Materials Database"}, "ground_state": {"method": "r²SCAN", "program": "dft", "energy_above_hull_meV_per_atom": 0, "magnetic_order": "none"}, "notes_on_the_results": {"notes": ["The direction of the lowest principal value lies along the normal to b and c.", "The conductivity would be 27% higher without four-phonon scattering, and unchanged in the relaxation-time approximation.", "Our own correction for the longest sound waves, which phono3py's mesh samples poorly, gives 8% of the conductivity.", "The grains' walls are taken to scatter every phonon. The conductivity in grains includes 0.53 W/(m K) of tunnelling, which was calculated again with the walls' scattering added to the modes' widths. The values by axis within one grain include tunnelling.", "Tunnelling isn't calculated again for the mean values without four-phonon scattering and with one isotope of each element, but is held at 0.53 W/(m K).", "By the fitted force constants, the lowest optical mode at Γ is 96 cm⁻¹, with 64% of its kinetic energy on Y and 29% on O (12% on O1 and 12% on O2); and the lowest mode of the waves that double the cell, at the zone-boundary point q = (1, 0, 0), is 62 cm⁻¹, moving the atoms mostly along b, with 85% of its kinetic energy on Y and 14% on O (14% on O3). A mode can be low because its atoms are heavy, so these shares needn't show which atom is held most loosely.", "A separate calculation of its harmonic spectrum, by frozen waves, found no imaginary mode at its own wavevectors."]}, "run_times": {"this_property": ["Drawing of randomly displaced supercells: 2 s on 4 vCPUs (Intel Xeon).", "r²SCAN single point, 62 runs: from 8 s (54 atoms, 2×2×2 k-mesh) to 21 s (90 atoms, 6 k-points) on 16 vCPUs, summing to 14 min.", "r²SCAN single point, 20 runs: from 16 s (54 atoms, 6 k-points) to 25 s (72 atoms, 4 k-points) on 4 vCPUs (AMD EPYC), summing to 7.0 min.", "r²SCAN DFPT permittivity and Born charges with their ground state (18 atoms, 60 k-points, further k-points of its own for the field's response): 15 s on 16 vCPUs (AMD EPYC).", "phono3py and FourPhonon, phonon Boltzmann transport with three-phonon scattering and randomly sampled four-phonon processes, after a fit of force constants to given forces (18 atoms, 462 three-phonon q-points): 6.9 min on 16 vCPUs (AMD EPYC).", "Together these used 6.0 vCPU-hours."]}}